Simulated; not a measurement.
{"formula": "TmSnGe", "space_group": "Cmcm", "property": "plasma frequency and Fermi velocity", "method": {"name": "r²SCAN", "program": "Our DFT code and BoltzTraP2 26.3.1", "known_error": "In our tests on 28 metals, its plasma frequencies missed the measured ones by 13% in the median and were mostly too high, most of all in the magnets Fe and FeSn, at 1.7 and 2.6 times the measured."}, "notes": ["BoltzTraP2 interpolated the bands from 643 irreducible k-points. The sums over the Fermi surface are at 300 K, without spin–orbit coupling. The plasma frequency is Drude's, unscreened. All electrons are taken to have one mean free path λ, which isn't calculated. Correlations that make electrons heavier are left out.", "The remaining notes are on the crystal's structure and ground state.", "Tm is calculated as trivalent, with its 4f electrons held in the core, so their moment and levels are left out. Its PAW file is pslibrary's, regenerated with an added f projector that was set by agreement with VASP.", "r²SCAN puts grey tin, the reference for Sn, about 0.1 eV per atom too far below white tin, the metal (against the real difference in Mehl et al., arXiv:2010.07168). So a metal's formation energy can be about 0.1 eV too high for each Sn atom, as our fit to measured intermetallics also finds, with a wide scatter. That changes its energy above the hull only where elemental Sn is a competing phase.", "The ground state's values with spin–orbit coupling are our DFT code's without it, plus the changes that VASP finds in r²SCAN, since our DFT code can't add it with our PAW files that hold 4f electrons in the core."], "values": {"plasma_frequency_eV": 5.53, "rms_fermi_velocity_1e5_m_per_s": 8.37, "resistivity_times_mean_free_path_1e-16_ohm_m2": 14.5, "lowest_plasma_frequency_eV": 3.82, "highest_plasma_frequency_eV": 6.82, "resistivity_times_mean_free_path_along_best_axis_1e-16_ohm_m2": 10.1, "resistivity_times_mean_free_path_along_worst_axis_1e-16_ohm_m2": 24.8}, "structure": {"cell": {"a": 4.216, "b": 16.208, "c": 4.01}, "sites": [["Tm", "4c", 0, 0.0948, 0.25], ["Sn", "4c", 0, 0.7444, 0.25], ["Ge", "4c", 0, 0.4475, 0.25]], "relaxed_in": "r²SCAN", "starting_structure": "a calculated one from the Open Quantum Materials Database"}, "ground_state": {"method": "r²SCAN", "program": "our DFT code", "energy_above_hull_meV_per_atom": 2, "magnetic_order_without_4f_moments": "none"}, "notes_on_the_results": {"notes": ["The plasma frequency is 6.82 eV along c, 5.55 along a and 3.82 along b, with a root mean square of 5.53. On their own k-mesh, these sums have 0.38 states per eV and atom at the Fermi level.", "The resistivity times λ is 10.1 × 10⁻¹⁶ Ω m² along c, 14.6 along a and 24.8 along b, with a harmonic mean of 14.5."]}, "run_times": {"this_property": ["Our DFT code, r²SCAN single point with band energies (6 atoms, 320 k-points, bands at 102 k-points): 16 s on 4 vCPUs (AMD EPYC).", "Our DFT code, r²SCAN single point with band energies, 4 runs (6 atoms, 320 k-points): from 7 s (bands at 320 k-points) to 12 s (bands at 643 k-points) on 16 vCPUs (AMD EPYC), summing to 35 s.", "BoltzTraP2, band interpolation and Boltzmann transport, 3 runs (6 atoms, 4 bands): from 9 s (102 irreducible k-points) to 12 s (643 irreducible k-points) on 4 vCPUs (AMD EPYC), summing to 30 s.", "Together these used 12 vCPU-minutes."]}}